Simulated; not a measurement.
{"formula": "Cu2CdGeSe3S", "space_group": "Cm", "property": "quasiparticle band gap", "method": {"name": "G₀W₀ from r²SCAN with the DFT code's correction for the incomplete basis, without phonons or spin–orbit coupling, but for the values that name the coupling", "program": "The DFT code, with the basis correction from", "known_error": "In our tests on 40 compounds of Cu, G₀W₀ from r²SCAN with the basis correction and the self-energy's diagonal alone missed 26 measured band gaps by 0.3 eV on average (by 14% in the median) and by 0.8 at worst, and was too wide in 6 and too narrow in 20. It lay from 0.19 eV below to 0.78 eV above the 14 measured optical gaps, which excitons can lower, and differed from them by 7% in the median. Spin–orbit coupling was included in those tests."}, "notes": ["For the gap with spin–orbit coupling, each band edge is moved as the coupling moves it in r²SCAN."], "values": {"band_gap_eV": 0.86, "gap_type": "direct", "valence_top_at": "Γ", "conduction_bottom_at": "Γ", "least_direct_gap_eV": 0.86, "numerical_error_eV": 0.25, "quasiparticle_weight_at_valence_top": 0.66, "quasiparticle_weight_at_conduction_bottom": 0.72, "gap_between_the_same_states_in_r²SCAN_eV": 0.3, "gap_between_the_same_states_with_bare_exchange_eV": 7.9, "band_gap_with_spin_orbit_eV": 0.84, "least_direct_gap_with_spin_orbit_eV": 0.84}, "structure": {"cell": {"a": 8.054, "b": 8.074, "c": 6.76, "beta": 126.05}, "sites": [["Cu", "4b", 0, 0.2356, 0], ["Cd", "2a", 0.4869, 0, 0.4781], ["Ge", "2a", 0.9993, 0, 0.4831], ["Se", "2a", 0.6307, 0, 0.2102], ["Se", "4b", 0.1311, 0.2315, 0.757], ["S", "2a", 0.0929, 0, 0.2239]], "relaxed_in": "r²SCAN", "starting_structure": "a calculated one from the Open Quantum Materials Database"}, "ground_state": {"method": "r²SCAN", "program": "dft", "energy_above_hull_meV_per_atom": 9, "band_gap_eV": 0.3, "magnetic_order": "none"}, "notes_on_the_results": {"notes": ["On 72 k-points, with the screening and the empty bands cut off at 100 eV, G₀W₀'s gap is an unconverged 0.52 eV between the final edge states. Extrapolating the mesh, from 32 and 72 points, changes that by +0.05 eV. The DFT code's own correction for the incomplete basis, taken from two further runs on that finer mesh, one without it and one with it and with the program's own choice of bands and screening cutoff, changes it by +0.29 eV. The numerical error is about ±0.25 eV, mostly from the basis. The basis's share of that error isn't measured for this crystal, but is taken as 40% of the correction, and at least 0.25 eV.", "The compact d levels of Cu converge very slowly with the basis in GW, so where they form a band edge, the gap rests on the DFT code's correction for that basis, and may be off by a few tenths of an eV.", "With the coupling, r²SCAN's least direct gap is 0.28 eV. Its bands are taken not to be inverted, since the states on the gap's two sides don't exchange their weights on the elements.", "As is usual, this G₀W₀ takes only the self-energy's diagonal, and linearises the quasiparticle equation. The weights Z are from the runs without the basis correction.", "The DFT code gives the quasiparticle levels and their correction for the basis, and our own scripts extrapolate them in k-points and interpolate them onto a denser mesh of k-points."]}, "run_times": {"this_property": ["G₀W₀@r²SCAN quasiparticle energies with their ground state, 2 runs (8 atoms, 466 bands, 100 eV screening cutoff): 18 s (32 k-points) and 45 s (72 k-points) on 16 vCPUs (AMD EPYC).", "r²SCAN single point with band energies, 3 runs (8 atoms): from 14 s (80 k-points, bands at 8 k-points) to 21 s (128 k-points, bands at 28 k-points) on 4 vCPUs (AMD EPYC), summing to 52 s.", "G₀W₀@r²SCAN quasiparticle energies without the basis correction, with their ground state (8 atoms, 72 k-points, 466 bands, 100 eV screening cutoff): 2.5 min on 4 vCPUs (Intel Xeon).", "G₀W₀@r²SCAN quasiparticle energies with the basis correction, with their ground state (8 atoms, 72 k-points, 308 bands, 100 eV screening cutoff): 3.3 min on 4 vCPUs (Intel Xeon).", "r²SCAN+SOC single point with band energies, 2 runs (8 atoms, 80 k-points): 13 s (bands at 8 k-points) and 20 s (with a search for the band edges over many further k-points) on 16 vCPUs (AMD EPYC).", "Together these used 52 vCPU-minutes."]}}